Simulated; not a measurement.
{"formula": "Li5WO5", "space_group": "C2/m", "property": "relaxed structure and formation energy", "method": {"name": "r²SCAN+U (U = 3 eV on W)", "program": "dft", "known_error": "On oxides and halides with a U in our tests, it missed measured formation enthalpies by 0.03 eV per atom and volumes by 1% on average. Its competing phases and elements may have used any of our builds. Put on one zero, their energies agreed within 0.13 meV per atom in nine of ten, but about one magnetic run in fifty ended in another state."}, "notes": ["A learned potential took the relaxation's first steps, and DFT finished it. No distortion of lower symmetry was looked for, except any that an order of spins or orbitals brings, so the crystal may be unstable against one.", "The values with spin–orbit coupling rest on a further run, with no atom moved and the spins started along c. All the others leave it out.", "The hull is built from a list of measured and predicted phases of these elements, in the same method. Most of those were relaxed by a learned potential and then loosely by DFT, which in a few left the potential's cell as it was.", "The energies of the metals with a U, and of O₂, F₂ and Cl₂, each have a shift that is fitted to measured formation enthalpies.", "A label such as Li1 counts that element's sites, in the structure's order.", "The formation energy is relative to bcc Li, W's fitted energy and O₂'s fitted energy.", "Our list of phases has no other structure of this formula, so none was compared.", "Its gap is called direct or indirect in the zone of the magnetic cell, which is twice as large as the crystal's primitive cell and folds its bands.", "The formation energy isn't corrected for spin–orbit coupling.", "The gap in r²SCAN+U may be too narrow, but a U on Mo or W can also open a gap in a crystal that is really a metal.", "The magnetic orders were compared without spin–orbit coupling, which is strong on W, and can change which is lowest.", "r²SCAN+U can choose the wrong magnetic order, or give one to a crystal that really has none.", "A U can give moments to a compound with one d electron that really has none, as it does the metal SrVO₃, and VO₂, whose ions really pair."], "caution": "Some of these results are doubtful; see the notes after them.", "values": {"formation_energy_eV_per_atom": -2.223, "energy_above_hull_meV_per_atom": 43, "band_gap_eV": 1.43, "gap_is_direct": false, "least_direct_gap_eV": 1.6, "density_g_per_cm3": 4.71, "volume_Å3_per_atom": 9.56, "magnetic_order": "antiferromagnetic", "kind_of_order_is_decided_in_this_method": true, "net_moment_μB_per_formula_unit": 0.0, "band_gap_with_spin_orbit_eV": 1.43, "dimensions_of_bonding": 3, "is_polar": false, "nearest_neighbours_Å": {"Li–O": 1.9, "W–O": 1.91}, "neighbours": {"Li1": "4 O (2 at 1.90 and 2 at 2.16 Å, the nearest two 180° apart) [LiO₄ square, uneven bonds, angles 85 to 95°]", "Li2 and Li3": "5 O at 1.90 to 2.30 Å [LiO₅ square pyramid]", "W": "6 O (2 at 1.91, 2 at 2.00 and 2 at 2.02 Å) [WO₆ octahedron]", "O1": "2 W at 2.00 Å (180° apart) and 4 Li (2 at 2.21 and 2 at 2.30 Å)", "O2": "5 Li (2 at 1.90, 1 at 1.97 and 2 at 2.03 Å) and 1 W at 2.02 Å", "O3": "1 W at 1.91 Å and 5 Li at 1.97 to 2.16 Å"}, "shortest_distances_of_other_pairs_Å": {"Li–Li": 2.57, "Li–W": 2.87, "W–W": 4.0}, "lowest_mixture_of_other_formulas": [{"formula": "Li6WO6", "space_group": "R-3", "share_of_atoms": 0.985, "formation_energy_eV_per_atom": -2.301, "structure_is_from": "OQMD"}, {"formula": "W", "share_of_atoms": 0.015}], "energy_above_that_mixture_meV_per_atom": 43}, "structure": {"cell": {"a": 9.721, "b": 3.995, "c": 5.792, "beta": 110.72}, "sites": [["Li", "2a", 0, 0, 0], ["Li", "4i", 0.2863, 0, 0.1621], ["Li", "4i", 0.3139, 0, 0.6345], ["W", "2c", 0, 0, 0.5], ["O", "2d", 0, 0.5, 0.5], ["O", "4i", 0.1454, 0, 0.3215], ["O", "4i", 0.1567, 0, 0.8132]], "relaxed_in": "r²SCAN+U (U = 3 eV on W)", "before_relaxation": {"source": "a calculated one, made by putting other elements into a structure from the Materials Project or the Crystallography Open Database and relaxing it with the learned potential PET-OMat", "space_group": "C2/m", "cell": {"a": 9.861, "b": 4.037, "c": 5.861, "beta": 109.57}, "sites": [["Li", "2a", 0, 0, 0], ["Li", "4i", 0.2848, 0, 0.1584], ["Li", "4i", 0.3112, 0, 0.6337], ["W", "2c", 0, 0, 0.5], ["O", "2d", 0, 0.5, 0.5], ["O", "4i", 0.1453, 0, 0.3206], ["O", "4i", 0.1564, 0, 0.8136]]}}, "notes_on_the_results": {"notes": ["Through its 4 O, Li1 shares edges with 2 Li and 2 W, and corners with 12 Li (Li–O–Li 100 to 179°). Through its 5 O, Li2 shares edges with 6 Li and 2 W, and corners with 7 Li (Li–O–Li 101 to 180°) and 2 W. Through its 5 O, Li3 shares edges with 5 Li and 3 W, and corners with 9 Li (Li–O–Li 100 to 180°). Through its 6 O, W shares edges with 12 Li, and corners with 4 Li and 2 W (W–O–W 180°).", "The relaxed crystal is itself among the listed phases, one from Alexandria.", "The lowest calculated mixture of competing phases rests on the fitted energy of W, with which that metal's compounds are usually off by 0.1 eV for each of its atoms, and seldom by over 0.3. Alloys and other metal-rich compounds of W are left out in r²SCAN+U, and one of them might lower the mixture.", "Against the structure on which the magnetic orders were first compared, the lowest one's relaxation strains the crystal by up to 2.0% and shifts atoms by up to 0.06 Å.", "Occupations of the d shells' natural orbitals, out of 1 for each spin, with U = 3 eV on W: W, majority 0.97, 0.39, 0.34, 0.31, 0.30 and minority 0.37, 0.34, 0.28, 0.27, 0.26.", "The electrons with a U may settle in several states, and this is the lowest that a search found in this cell."]}, "run_times": {"relaxation_and_ground_state": ["r²SCAN+U single point, 6 runs (11 atoms): from 5 s (100 k-points, spin-polarised) to 13 s (288 k-points, light settings) on 4 vCPUs, summing to 43 s.", "r²SCAN+U single point, 11 runs (spin-polarised): from 6 s (11 atoms, 288 k-points, light settings) to 17 s (22 atoms, 210 k-points) on 16 vCPUs, summing to 2.1 min.", "r²SCAN+U search for the lowest filling of the orbitals, 2 runs (spin-polarised, light settings): 13 s (11 atoms, 30 k-points) and 15 s (22 atoms, 12 k-points) on 4 vCPUs.", "r²SCAN+U relaxation, 3 runs (spin-polarised): from 10 s (11 atoms, 392 k-points, 6 steps) to 19 s (11 atoms, 972 k-points, 5 steps) on 16 vCPUs, summing to 45 s.", "r²SCAN+U single point with band energies, 4 runs (22 atoms, spin-polarised): from 7 s (36 k-points, bands at 14 k-points) to 30 s (210 k-points, bands at 191 k-points) on 16 vCPUs (Intel Xeon), summing to 86 s.", "r²SCAN+U+SOC single point with band energies (22 atoms, 36 k-points, bands at 14 k-points): 11 s on 16 vCPUs (AMD EPYC).", "Together these used 76 vCPU-minutes."]}}